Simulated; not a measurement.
{"formula": "ScPt2B", "space_group": "P6_222", "property": "relaxed structure and formation energy", "method": {"name": "r²SCAN", "program": "our DFT code", "known_error": "On alloys and other crystals with few anions or none in our tests, it missed measured formation enthalpies by 0.05 eV per atom and volumes by 1.5% on average. Its competing phases and elements may have used any of our builds. Put on one zero, their energies agreed within 0.13 meV per atom in nine of ten, but about one magnetic run in fifty ended in another state."}, "notes": ["A learned potential took the relaxation's first steps, and DFT finished it. No distortion of lower symmetry was looked for, except any that an order of spins or orbitals brings, so the crystal may be unstable against one.", "The values with spin–orbit coupling rest on a further run, with no atom moved. All the others leave it out. In our tests on six compounds, our DFT code and VASP differed by 0.01 eV per atom on average in the coupling's effect on the formation energy.", "The hull is built from a list of measured and predicted phases of these elements, in the same method. Most of those were relaxed by a learned potential and then loosely by DFT, which in a few left the potential's cell as it was.", "In our tests the cohesive energies of 22 transition metals missed by 0.4 eV per atom on average, and a compound carries its elements' errors in proportion.", "The states at the Fermi level are averaged over about 0.1 eV.", "The formation energy is relative to hcp Sc (ferromagnetic in r²SCAN, unlike the real metal; the moments lower that metal by about 40 meV per Sc atom), fcc Pt and α-rhombohedral B.", "Our list of phases has no other structure of this formula, so none was compared."], "values": {"formation_energy_eV_per_atom": -1.007, "energy_above_hull_meV_per_atom": 10, "cohesive_energy_eV_per_atom": 6.4, "band_gap_eV": 0.0, "states_at_fermi_level_per_eV_per_atom": 0.16, "unenhanced_sommerfeld_coefficient_mJ_per_K2_per_mol_of_atoms": 0.38, "density_g_per_cm3": 12.29, "volume_Å3_per_atom": 15.06, "magnetic_order": "none", "formation_energy_with_spin_orbit_eV_per_atom": -0.986, "band_gap_with_spin_orbit_eV": 0.0, "states_at_fermi_level_with_spin_orbit_per_eV_per_atom": 0.09, "dimensions_of_bonding": 3, "is_polar": false, "nearest_neighbours_Å": {"Pt–B": 2.04, "Sc–B": 2.89}, "neighbours": {"Sc": "4 B at 2.89 Å, 10 Pt (4 at 2.90, 4 at 3.06 and 2 at 3.10 Å) and 4 Sc at 3.68 Å", "Pt": "2 B at 2.04 Å (129° apart), 5 Pt (1 at 2.69, 2 at 2.96 and 2 at 3.11 Å) and 5 Sc (2 at 2.90, 2 at 3.06 and 1 at 3.10 Å)", "B": "4 Pt at 2.04 Å and 4 Sc at 2.89 Å [distorted BPt₄Sc₄ triangular dodecahedron]"}, "lowest_mixture_of_other_formulas": [{"formula": "Sc4Pt12B", "space_group": "Im-3m", "share_of_atoms": 0.708, "formation_energy_eV_per_atom": -1.115, "structure_is_from": "our own calculations"}, {"formula": "ScB2", "space_group": "P6/mmm", "share_of_atoms": 0.237, "formation_energy_eV_per_atom": -0.903, "structure_is_from": "the Materials Project"}, {"formula": "ScB12", "space_group": "Fm-3m", "share_of_atoms": 0.054, "formation_energy_eV_per_atom": -0.227, "structure_is_from": "the Materials Project"}], "energy_above_that_mixture_meV_per_atom": 10}, "structure": {"cell": {"a": 5.135, "c": 7.914}, "sites": [["Sc", "3c", 0.5, 0, 0], ["Pt", "6i", 0.1515, 0.303, 0], ["B", "3d", 0.5, 0, 0.5]], "relaxed_in": "r²SCAN", "before_relaxation": {"source": "a calculated one, made by putting other elements into a structure from the Materials Project or the Crystallography Open Database and relaxing it with the learned potential PET-OMat", "space_group": "P6_222", "cell": {"a": 5.173, "c": 7.941}, "sites": [["Sc", "3c", 0.5, 0, 0], ["Pt", "6i", 0.1519, 0.3038, 0], ["B", "3d", 0.5, 0, 0.5]]}}, "notes_on_the_results": {"notes": ["The relaxed crystal is itself among the listed phases, one built by analogy with a form of LuPt₂B.", "No lower state came from starting with parallel spins.", "It has no gap, as the valence and conduction bands overlap, by at least 0.24 eV.", "With spin–orbit coupling it has no gap, as the valence and conduction bands overlap by at least 0.14 eV. Without it there is none, as they overlap by at least 0.24 eV. The two overlaps come from different k-points, so a change in them needn't all be the coupling's."]}, "run_times": {"relaxation_and_ground_state": ["Our DFT code, r²SCAN single point, 5 runs (12 atoms): from 12 s (75 k-points, spin-polarised) to 23 s (700 k-points) on 4 vCPUs (AMD EPYC), summing to 84 s.", "Our DFT code, r²SCAN relaxation (12 atoms, 320 k-points, 7 steps): 13 s on 16 vCPUs (AMD EPYC).", "Our DFT code, r²SCAN single point with band energies, 2 runs (12 atoms, 320 k-points): 14 s (bands at 129 k-points) and 20 s (bands at 328 k-points) on 16 vCPUs (AMD EPYC).", "Our DFT code, r²SCAN single point with band energies, 2 runs (12 atoms, 320 k-points): 15 s (bands at 14 k-points) and 16 s (bands at 6 k-points) on 4 vCPUs (AMD EPYC).", "Our DFT code, r²SCAN single point with density of states (12 atoms, 144 k-points, 1,152-point k-mesh for the density of states): 30 s on 4 vCPUs (AMD EPYC).", "Our DFT code, r²SCAN+SOC single point with density of states (12 atoms, 144 k-points, 1,152-point k-mesh for the density of states): 28 s on 16 vCPUs (AMD EPYC).", "Our DFT code, r²SCAN+SOC single point with band energies (12 atoms, 144 k-points, bands at 11 k-points): 16 s on 16 vCPUs (AMD EPYC).", "Together these used 34 vCPU-minutes."]}}